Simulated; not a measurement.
{"material": "amorphous C₉₃H₇ at 2.508 g/cm³", "family": "covalent amorphous films", "design": {"base": "C", "second": "H", "second_percent": 7, "third": null, "third_percent": 0, "fourth": null, "fourth_percent": 0, "packing": 75}, "nominal_atomic_percent": {"C": 93.0, "H": 7.0}, "method": "One cell of this glass, which learned potentials quenched from the melt and DFT then relaxed. One cell's values scatter about the glass's. Springs hindered gas molecules from forming while it was hot, and where there is Si they also hinder any O from bonding to C or H. The density is an input. So fast a quench leaves far more dangling bonds than a real film has, and the composition may really crystallise or unmix. VASP then calculated the cells in r²SCAN+rVV10 at one k-point, without spin. A cell counts as relaxed if no force is over 0.15 eV/Å. A learned potential proposes how the ions follow a strain or a field, and directions in which it slides are pinned. That can leave one cell's modulus a fifth too high. The moduli are Voigt's averages, an upper bound. Neighbours are counted within 0.4 Å of the sum of their covalent radii but not across four-membered rings, and their means are over the atoms other than hydrogen. The mean bond length averages each kind of bond's median, and leaves out bonds to hydrogen. The formation energy is from the elements' crystals and molecules, whose runs had their own cutoff and k-meshes, with no correction. The electrons' responses are plain r²SCAN's. The spectrum is of independent electrons on a finer mesh, with the empty bands raised by HSE06's shift. The index is at 633 nm, from ε∞ in a finite field, with that spectrum's dispersion. A defect's absorption can pull a cell's index below √ε∞.", "check_against_measurements": {"summary": "Against measurements on deposited films, at their measured densities, this method's mean error, and its root-mean-square error in a change, were: Young's modulus 15% high and 31% (9 cases, and 4 with no value); index 31% high and 76% (10 cases, and 7 with no value); dielectric constant κ 4% low and 23% (13 cases, and 1 with no value). Over amorphous materials of all sorts, they were 1% high and 2% for 50 bond lengths, and 1% high and 13% for 53 coordination numbers. The index did no better than predicting no change. No formation energy or thermal conductivity was compared.", "properties": {"Young's modulus": {"bar": "missed, with an error in a change of 31%, against a bar of 22% and 143% for predicting no change", "least_change_taken_as_resolved": "37%"}, "dielectric constant κ": {"bar": "missed, with an error in a change of 23%, against a bar of 15% and 40% for predicting no change", "least_change_taken_as_resolved": "27%"}, "mean bond length": {"bar": "missed, with an error in a change of 2.7% among films, against a bar of 2% and 22% for predicting no change", "least_change_taken_as_resolved": "4%"}, "mean coordination number": {"bar": "missed, with an error in a change of 13% (15% among films), against a bar of 10% and 69% for predicting no change", "least_change_taken_as_resolved": "17%"}}, "failed": {"refractive index": "an error in a change of 76%, against a bar of 3.5% and 18% for predicting no change"}}, "atoms_in_the_cell": {"C": 96, "H": 6}, "density_g_per_cm3": 2.508, "youngs_modulus_gpa": 358.508, "mean_coordination": 3.208, "mean_bond_length_angstrom": 1.465, "formation_energy_ev_per_atom": 0.588, "pressure_gpa": -0.193, "bulk_modulus_gpa": 234.15, "shear_modulus_gpa": 144.0, "failures": [], "structure_from_the_learned_potential": {"cubic_cell_side_angstrom": 9.155, "positions_angstrom": {"C": [[4.04, 3.656, 7.221], [6.952, 7.011, 4.551], [5.363, 6.177, 0.27], [1.204, 8.453, 4.707], [6.522, 8.189, 9.058], [8.863, 2.232, 8.208], [0.108, 3.199, 0.098], [2.826, 2.903, 2.747], [4.446, 3.446, 4.315], [4.089, 3.58, 2.911], [7.204, 6.196, 7.444], [2.733, 8.546, 8.572], [0.188, 1.136, 7.27], [5.93, 0.391, 4.834], [8.36, 3.176, 3.454], [6.868, 2.064, 6.769], [2.085, 2.207, 6.804], [7.898, 8.055, 0.427], [2.583, 4.875, 8.891], [0.593, 8.491, 2.382], [6.195, 0.428, 8.551], [8.454, 6.549, 6.958], [2.262, 2.485, 4.068], [9.086, 8.124, 5.204], [5.963, 3.818, 0.176], [8.35, 8.374, 2.894], [9.108, 4.277, 4.065], [6.038, 6.923, 8.238], [1.971, 5.416, 0.836], [5.724, 2.66, 0.953], [0.825, 4.797, 1.687], [2.477, 5.803, 4.935], [1.475, 6.048, 5.979], [1.034, 3.377, 1.129], [3.93, 6.043, 5.01], [6.846, 1.178, 2.41], [8.309, 4.233, 0.126], [0.159, 5.638, 6.123], [2.312, 2.842, 1.419], [2.901, 8.863, 3.068], [8.154, 7.744, 4.27], [7.149, 3.926, 8.408], [7.273, 3.615, 2.713], [2.005, 5.584, 3.66], [2.131, 7.345, 8.05], [2.283, 8.881, 0.742], [5.684, 0.18, 2.242], [4.973, 7.052, 7.056], [6.296, 0.839, 7.114], [3.236, 2.892, 6.351], [0.869, 4.946, 3.214], [4.535, 4.683, 1.967], [0.923, 8.664, 1.034], [6.686, 2.97, 5.706], [6.787, 4.797, 7.134], [7.658, 2.657, 7.801], [1.612, 7.368, 6.706], [5.181, 0.041, 3.738], [4.81, 6.042, 3.922], [2.181, 8.295, 5.687], [8.87, 1.851, 3.637], [4.512, 1.891, 0.614], [3.865, 8.881, 4.104], [5.573, 0.175, 6.169], [4.456, 8.473, 6.661], [5.155, 4.813, 0.604], [4.494, 0.57, 1.334], [9.15, 9.011, 7.667], [6.309, 5.992, 3.896], [4.595, 5.975, 2.466], [9.034, 8.608, 9.139], [7.04, 5.203, 2.79], [4.763, 0.625, 8.932], [3.326, 2.878, 4.951], [7.503, 4.149, 5.966], [7.567, 7.562, 1.812], [7.717, 6.005, 1.924], [3.35, 3.762, 8.545], [6.08, 8.01, 1.512], [6.552, 2.527, 2.077], [0.057, 7.841, 6.721], [8.689, 4.605, 5.384], [8.689, 5.368, 0.989], [1.02, 1.739, 6.071], [3.493, 8.56, 5.469], [1.008, 1.932, 4.567], [5.172, 4.559, 6.588], [5.146, 6.867, 1.445], [2.165, 6.209, 8.832], [5.5, 3.697, 5.299], [3.87, 9.045, 8.022], [1.564, 8.589, 3.365], [4.639, 5.968, 6.32], [3.306, 2.75, 0.378], [3.223, 9.144, 1.73], [8.044, 0.802, 3.019]], "H": [[9.02, 6.159, 0.313], [6.811, 1.093, 9.144], [2.06, 1.996, 7.855], [6.434, 7.346, 5.425], [2.67, 5.899, 2.872], [6.894, 0.841, 4.734]]}}, "structure_relaxed_by_dft": {"cubic_cell_side_angstrom": 9.155, "positions_angstrom": {"C": [[4.069, 3.615, 7.247], [6.943, 7.04, 4.534], [5.359, 6.169, 0.283], [1.197, 8.491, 4.716], [6.514, 8.171, 9.064], [8.897, 2.228, 8.218], [0.11, 3.179, 0.14], [2.832, 2.9, 2.763], [4.499, 3.459, 4.29], [4.121, 3.596, 2.921], [7.178, 6.183, 7.457], [2.717, 8.562, 8.553], [0.23, 1.135, 7.278], [5.937, 0.409, 4.816], [8.385, 3.185, 3.401], [6.901, 2.012, 6.809], [2.113, 2.196, 6.789], [7.901, 8.05, 0.422], [2.592, 4.869, 8.895], [0.595, 8.483, 2.374], [6.183, 0.398, 8.554], [8.42, 6.535, 6.961], [2.292, 2.499, 4.071], [9.073, 8.134, 5.213], [5.944, 3.796, 0.169], [8.351, 8.394, 2.888], [9.104, 4.276, 4.057], [6.019, 6.911, 8.25], [1.933, 5.423, 0.829], [5.713, 2.644, 0.948], [0.841, 4.813, 1.703], [2.483, 5.779, 4.964], [1.458, 6.017, 5.987], [1.026, 3.349, 1.17], [3.918, 6.0, 5.032], [6.857, 1.181, 2.395], [8.308, 4.222, 0.136], [0.114, 5.617, 6.104], [2.321, 2.827, 1.441], [2.905, 8.86, 3.064], [8.148, 7.766, 4.272], [7.156, 3.907, 8.404], [7.264, 3.626, 2.697], [1.985, 5.643, 3.658], [2.124, 7.355, 8.059], [2.286, 8.891, 0.732], [5.687, 0.179, 2.232], [4.978, 7.045, 7.053], [6.308, 0.785, 7.125], [3.29, 2.852, 6.348], [0.892, 4.976, 3.217], [4.531, 4.693, 1.971], [0.927, 8.649, 1.024], [6.649, 2.894, 5.796], [6.742, 4.774, 7.143], [7.676, 2.618, 7.835], [1.612, 7.343, 6.709], [5.197, 0.057, 3.725], [4.802, 6.061, 3.928], [2.181, 8.274, 5.681], [8.9, 1.871, 3.605], [4.509, 1.888, 0.616], [3.868, 8.885, 4.101], [5.592, 0.155, 6.168], [4.465, 8.451, 6.653], [5.141, 4.8, 0.612], [4.496, 0.574, 1.327], [0.009, 9.007, 7.671], [6.301, 6.023, 3.871], [4.59, 5.991, 2.47], [9.041, 8.6, 9.134], [7.028, 5.212, 2.784], [4.749, 0.623, 8.912], [3.397, 2.849, 4.947], [7.317, 4.189, 5.856], [7.568, 7.575, 1.817], [7.711, 6.012, 1.923], [3.325, 3.735, 8.538], [6.088, 8.018, 1.511], [6.544, 2.531, 2.071], [0.046, 7.826, 6.721], [8.619, 4.619, 5.323], [8.681, 5.373, 0.991], [1.039, 1.734, 6.058], [3.498, 8.548, 5.456], [1.028, 1.926, 4.561], [5.173, 4.542, 6.631], [5.157, 6.872, 1.456], [2.168, 6.211, 8.858], [5.608, 3.771, 5.293], [3.862, 9.061, 7.993], [1.562, 8.598, 3.362], [4.647, 5.939, 6.34], [3.3, 2.741, 0.395], [3.227, 9.147, 1.724], [8.046, 0.797, 3.005]], "H": [[9.013, 6.162, 0.312], [6.803, 1.076, 9.135], [2.042, 2.067, 7.854], [6.409, 7.361, 5.412], [2.618, 6.053, 2.878], [6.903, 0.866, 4.712]]}}, "run_times": ["melt and quenches on learned NEPs in LAMMPS, and an anneal on PET-MAD-S 1.6, 6 runs (102 to 108 atoms): 4,312 to 5,409 s each on 4 vCPUs (AMD EPYC).", "r²SCAN+rVV10 relaxation in VASP, 4 runs (102 to 108 atoms): 305 to 1,126 s each on 16 vCPUs (AMD EPYC).", "r²SCAN response to a field in VASP, with no result: 49 s on 16 vCPUs (AMD EPYC).", "r²SCAN+rVV10 elastic constants in VASP, 4 runs (102 to 108 atoms): 548 to 968 s each on 16 vCPUs (AMD EPYC).", "HSE06 levels in VASP, 2 runs (106 to 107 atoms): 52 to 90 s each on 16 vCPUs (AMD EPYC, Intel Xeon).", "r²SCAN optical spectrum in VASP, 2 runs (106 to 107 atoms): 204 to 357 s each on 16 vCPUs (AMD EPYC, Intel Xeon).", "r²SCAN response to a field in VASP (107 atoms): 672 s on 16 vCPUs (Intel Xeon).", "r²SCAN+rVV10 force constants in VASP (107 atoms): 1,129 s on 16 vCPUs (AMD EPYC)."]}